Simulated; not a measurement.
{"material": "amorphous SiO₂/largely crystalline HfO₂ with an oxide layer of 75% Sm and 25% Rb", "family": "dipole layers between amorphous silica and largely crystalline hafnia", "design": {"dopant": "Rb", "codopant": "Sm", "share": 75}, "added_cations_1e14_per_cm2": {"Rb": 1.81, "Sm": 5.44}, "method": "Learned potentials made this structure. NEP89 quenched the two films, and PET-MAD relaxed them, and then, with every mass set to 25 u, melted the middle of the stack at 5000 K, held it at 3200 K for 4.5 ps, cooled it to 1400 K in 9 ps and then to 100 K, and relaxed it. r²SCAN in our DFT code at 500 eV (PAW, Γ point, dipole correction) then relaxed it for up to 12 steps, towards 0.12 eV/Å. Atoms tagged 0 stayed where the potentials put them, and those tagged 2 moved as one body. The undoped stacks' and crystalline oxides' values were calculated beforehand in our DFT code, with the same PAW files. A threshold shift is the vacuum step of a blank, which is the same stack with a layer of HfO₂, less this stack's. The learned potential is poor for open 4f shells, so it melted Y in place of Sm, and only the DFT relaxation tells the two apart. There Sm is trivalent, with its 4f electrons held in the core, so their levels are left out of the gap.", "check_against_measurements": "This method missed its check: for six elements, differences between mean shifts were 0.32 V off, where 0.25 was allowed and predicting no change gives 0.44. That supports a large change's direction, and not its size. The other quantities are unchecked. No measured shift was compared for Rb. No measured shift was compared for Sm.", "limits": "There is no silicon channel, gate metal or fixed charge, and the layer was put at the interface by hand. The potentials have no explicit long-range electrostatics. PET-MAD's energies favour large dipoles more than r²SCAN's do, so it probably exaggerates differences between layers. The slab's free faces can set its gap. The melt's height is fixed by an assumed volume for each oxide, which the added thickness mostly repeats.", "note": "This is one small glass. Its step scatters from glass to glass by 0.6 to 1.2 V, depending on the layer, so only the mean of many is a prediction. A state's shares are as our DFT code divides it among the atoms, and another division would give other shares.", "caution": "Some of these results are doubtful; see the notes after them.", "zero_of_the_shifts": "The blank only adds HfO₂ to HfO₂, which should shift nothing, yet its vacuum step lies 0.26 ± 0.05 V from that of the stack with no layer, for an unknown cause. So the zero of these shifts is unsure by about that much, and those from the blank were mostly more negative than the measured ones.", "threshold_shift_of_all_cells_V": {"mean": -0.799, "standard_error": 0.088, "cells": 126, "mean_from_the_stack_with_no_layer": -0.53}, "r2SCAN": {"vacuum_step_hafnia_less_silica_eV": -1.531, "slab_gap_eV": 4.304, "highest_filled_state_shares": {"Si": 0.01, "O": 0.94, "Hf": 0.01, "Sm": 0.03, "Rb": 0.0}, "lowest_empty_state_shares": {"Si": 0.0, "O": 0.39, "Hf": 0.6, "Sm": 0.0, "Rb": 0.0}, "threshold_shift_V": -0.491, "largest_force_left_eV_per_angstrom": 0.832, "dopants": {"Rb": {"effective_coordination_number": 6.75, "oxygen_bond_angstrom": 2.985, "share_of_its_oxygens_on_Si": 0.92, "share_of_its_oxygens_on_Hf": 0.23}, "Sm": {"effective_coordination_number": 5.06, "oxygen_bond_angstrom": 2.321, "share_of_its_oxygens_on_Si": 0.68, "share_of_its_oxygens_on_Hf": 0.36}}, "Si_O_Si_bridges": 40, "oxygens_on_one_Si": 16, "O_O_bonds": 0}, "structure_from_the_learned_potentials": {"cell_angstrom": [10.5, 10.5, 29.0], "elements": "Si O Si O Si O Si Si O O O Si O Si O O O Si O O O O Si O Si O O O O Si O O O O O O Si Si Si Si Si O O O O O Si O O O O O O O O O Si O O O Si Si O O O Si O Si O O Si Si O O Hf Hf O O Hf O Hf O O O O Hf Hf O Hf O Hf O O Hf O O O O O Hf O Hf O O O O Hf O O O O Hf O O Hf O O Hf Hf O O Hf O Hf Hf O Hf O O O Hf O O O Hf O O O O O O Hf Hf O O O Sm Sm O O Sm O Rb Sm O O O O Sm Rb O Sm", "tags": "010100001111110111111101100110010010111010000111100000100001010011010010121221122121122112221112211121211111221211112211122212121221221222121222111111111111111111", "positions_angstrom": [[3.743, 9.258, 7.118], [5.43, 3.944, 10.59], [0.996, 9.025, 6.276], [3.485, 2.184, 10.666], [5.669, 6.847, 7.284], [3.729, 0.395, 7.331], [1.188, 6.043, 5.957], [9.689, 3.949, 5.725], [7.366, 1.566, 14.406], [1.774, 8.18, 12.985], [6.76, 4.562, 12.871], [8.722, 1.389, 9.147], [1.659, 6.909, 9.768], [2.68, 5.79, 10.485], [6.398, 7.084, 8.709], [8.577, 7.421, 16.095], [5.279, 0.202, 13.417], [6.722, 0.848, 13.111], [0.188, 4.523, 9.754], [8.97, 0.238, 10.208], [7.627, 10.135, 12.386], [2.207, 4.925, 11.836], [3.985, 4.706, 6.078], [0.447, 2.409, 11.408], [2.07, 7.889, 14.619], [5.349, 4.508, 5.152], [6.988, 3.467, 6.986], [8.774, 2.81, 9.877], [4.079, 9.9, 18.309], [10.188, 5.199, 8.391], [9.614, 4.097, 7.353], [1.617, 9.377, 10.487], [8.946, 6.193, 8.675], [3.477, 3.138, 6.316], [3.898, 6.655, 11.141], [4.702, 2.614, 8.398], [8.102, 5.367, 12.292], [7.908, 6.257, 16.931], [4.145, 3.324, 9.761], [4.295, 1.884, 7.014], [9.963, 3.462, 10.786], [2.595, 9.152, 5.968], [4.532, 5.652, 7.328], [8.241, 4.316, 5.02], [0.747, 9.041, 7.887], [3.166, 4.608, 9.441], [1.266, 9.477, 12.108], [8.226, 8.331, 10.346], [8.728, 6.365, 13.351], [8.18, 1.117, 5.982], [0.695, 7.567, 5.61], [9.844, 1.242, 7.991], [0.072, 10.287, 5.788], [0.232, 5.026, 5.139], [2.02, 0.244, 12.773], [2.716, 5.594, 5.553], [6.854, 4.629, 5.834], [5.634, 1.477, 6.201], [7.288, 1.22, 8.392], [9.245, 4.27, 11.986], [9.772, 1.103, 6.34], [8.725, 9.593, 11.291], [5.046, 8.304, 6.781], [3.22, 8.6, 8.511], [7.522, 5.97, 10.895], [7.788, 6.909, 9.618], [6.85, 6.189, 6.344], [1.719, 8.436, 9.161], [0.929, 5.877, 7.568], [10.278, 2.436, 5.541], [5.792, 3.456, 12.09], [7.044, 1.832, 6.896], [6.558, 9.905, 18.233], [3.01, 2.998, 21.967], [5.354, 1.168, 18.371], [1.761, 6.49, 23.554], [5.864, 4.744, 23.977], [6.784, 4.786, 19.852], [2.78, 10.044, 19.856], [0.614, 4.74, 23.98], [1.762, 2.992, 23.554], [1.575, 1.252, 20.202], [8.259, 2.991, 21.968], [6.878, 1.257, 19.905], [1.4, 2.811, 18.154], [9.673, 8.24, 22.45], [7.011, 2.992, 23.554], [4.097, 4.731, 20.263], [2.732, 2.972, 19.883], [0.617, 8.24, 23.974], [4.424, 8.244, 22.449], [5.538, 9.994, 22.164], [4.818, 4.499, 16.391], [5.213, 4.715, 18.402], [0.606, 4.73, 16.458], [0.616, 1.242, 23.977], [8.258, 6.495, 21.967], [9.366, 2.914, 18.371], [1.12, 6.594, 18.397], [5.33, 8.272, 18.676], [3.057, 4.745, 23.926], [7.979, 6.404, 19.932], [0.287, 6.488, 22.164], [4.144, 1.231, 20.216], [4.079, 6.547, 18.398], [4.153, 8.282, 20.326], [7.948, 9.996, 19.783], [9.414, 8.171, 20.181], [0.289, 2.992, 22.163], [3.008, 9.991, 21.966], [9.358, 10.07, 18.317], [9.674, 4.74, 22.451], [1.59, 4.684, 19.901], [9.35, 4.753, 20.316], [0.14, 1.238, 18.776], [1.344, 10.073, 18.295], [8.308, 1.246, 23.925], [1.76, 9.99, 23.551], [0.247, 8.384, 18.636], [9.364, 1.223, 20.339], [1.63, 8.32, 20.112], [9.674, 1.243, 22.45], [5.866, 1.242, 23.979], [7.01, 6.493, 23.553], [7.932, 3.014, 19.781], [3.058, 8.242, 23.924], [2.661, 6.477, 19.849], [3.058, 1.244, 23.919], [6.851, 8.154, 20.037], [8.305, 4.743, 23.922], [4.424, 4.743, 22.45], [7.858, 4.877, 16.127], [8.309, 8.243, 23.926], [8.258, 9.994, 21.968], [0.145, 4.64, 18.402], [5.537, 2.993, 22.165], [3.008, 6.493, 21.967], [5.866, 8.245, 23.976], [5.082, 1.376, 16.391], [0.285, 9.991, 22.164], [6.559, 2.993, 18.067], [4.426, 1.242, 22.448], [7.012, 9.992, 23.555], [5.537, 6.494, 22.162], [0.666, 8.033, 15.423], [3.247, 8.829, 15.155], [10.109, 6.189, 14.992], [2.288, 2.505, 12.404], [6.504, 2.007, 11.966], [2.422, 6.269, 14.602], [6.484, 3.122, 15.74], [10.107, 9.386, 12.139], [4.653, 9.988, 10.698], [2.667, 3.698, 16.309], [3.961, 3.03, 18.312], [4.482, 3.553, 13.068], [2.565, 2.313, 14.769], [9.034, 6.1, 18.194], [3.732, 0.389, 14.834], [9.049, 9.864, 15.091], [6.586, 6.597, 17.88], [3.84, 5.72, 13.039]]}, "structure_after_r2SCAN": {"cell_angstrom": [10.5, 10.5, 29.0], "elements": "Si O Si O Si O Si Si O O O Si O Si O O O Si O O O O Si O Si O O O O Si O O O O O O Si Si Si Si Si O O O O O Si O O O O O O O O O Si O O O Si Si O O O Si O Si O O Si Si O O Hf Hf O O Hf O Hf O O O O Hf Hf O Hf O Hf O O Hf O O O O O Hf O Hf O O O O Hf O O O O Hf O O Hf O O Hf Hf O O Hf O Hf Hf O Hf O O O Hf O O O Hf O O O O O O Hf Hf O O O Sm Sm O O Sm O Rb Sm O O O O Sm Rb O Sm", "tags": "010100001111110111111101100110010010111010000111100000100001010011010010121221122121122112221112211121211111221211112211122212121221221222121222111111111111111111", "positions_angstrom": [[3.743, 9.258, 7.118], [5.353, 3.928, 10.548], [0.996, 9.025, 6.276], [3.453, 2.12, 10.564], [5.669, 6.847, 7.284], [3.729, 0.395, 7.331], [1.188, 6.043, 5.957], [9.689, 3.949, 5.725], [7.216, 1.454, 14.149], [1.38, 7.998, 13.072], [6.812, 4.308, 12.714], [8.711, 1.389, 9.152], [1.708, 6.865, 9.789], [2.711, 5.77, 10.575], [6.398, 7.084, 8.709], [8.526, 7.703, 15.916], [5.05, 0.076, 13.26], [6.502, 0.682, 12.943], [0.18, 4.483, 9.742], [8.934, 0.202, 10.184], [7.429, 9.983, 12.246], [2.221, 4.871, 11.896], [3.985, 4.706, 6.078], [0.228, 2.332, 11.414], [1.893, 7.708, 14.66], [5.349, 4.508, 5.152], [6.988, 3.467, 6.986], [8.685, 2.825, 9.89], [3.553, 10.042, 17.532], [10.188, 5.199, 8.391], [9.614, 4.097, 7.353], [1.524, 9.267, 10.506], [8.946, 6.193, 8.675], [3.477, 3.138, 6.316], [3.899, 6.624, 11.288], [4.702, 2.614, 8.398], [7.955, 5.344, 12.12], [7.506, 6.48, 16.334], [4.086, 3.313, 9.718], [4.295, 1.884, 7.014], [9.881, 3.492, 10.778], [2.595, 9.152, 5.968], [4.532, 5.652, 7.328], [8.241, 4.316, 5.02], [0.747, 9.041, 7.887], [3.13, 4.617, 9.469], [1.086, 9.306, 12.096], [8.172, 8.246, 10.291], [8.28, 6.596, 13.024], [8.18, 1.117, 5.982], [0.695, 7.567, 5.61], [9.844, 1.242, 7.991], [0.072, 10.287, 5.788], [0.232, 5.026, 5.139], [1.831, 0.046, 12.779], [2.716, 5.594, 5.553], [6.854, 4.629, 5.834], [5.634, 1.477, 6.201], [7.288, 1.22, 8.392], [9.312, 4.451, 11.977], [9.772, 1.103, 6.34], [8.592, 9.519, 11.205], [5.046, 8.304, 6.781], [3.22, 8.6, 8.511], [7.389, 5.776, 10.688], [7.755, 6.844, 9.568], [6.85, 6.189, 6.344], [1.714, 8.382, 9.15], [0.929, 5.877, 7.568], [10.278, 2.436, 5.541], [5.734, 3.301, 11.966], [7.044, 1.832, 6.896], [6.042, 9.986, 17.611], [2.443, 3.046, 21.286], [4.91, 1.285, 17.808], [1.194, 6.538, 22.872], [5.298, 4.793, 23.296], [6.225, 4.938, 19.234], [2.229, 10.102, 19.121], [0.048, 4.789, 23.298], [1.195, 3.04, 22.872], [1.049, 1.274, 19.549], [7.692, 3.04, 21.286], [6.393, 1.339, 19.263], [0.861, 2.893, 17.594], [9.106, 8.288, 21.768], [6.444, 3.041, 22.872], [3.558, 4.789, 19.607], [2.206, 3.026, 19.232], [0.05, 8.289, 23.292], [3.857, 8.292, 21.768], [4.972, 10.042, 21.482], [4.381, 4.726, 15.719], [4.703, 4.824, 17.788], [-0.092, 4.638, 15.871], [0.05, 1.291, 23.295], [7.692, 6.544, 21.285], [8.802, 2.92, 17.722], [0.516, 6.539, 17.762], [4.786, 8.371, 17.983], [2.491, 4.794, 23.244], [7.435, 6.555, 19.273], [-0.28, 6.537, 21.482], [3.614, 1.299, 19.548], [3.538, 6.614, 17.754], [3.584, 8.402, 19.622], [7.466, 10.022, 19.093], [8.845, 8.214, 19.352], [-0.278, 3.041, 21.482], [2.441, 10.04, 21.284], [8.858, 10.166, 17.6], [9.107, 4.789, 21.769], [1.058, 4.729, 19.336], [8.807, 4.765, 19.686], [-0.396, 1.293, 18.137], [0.847, 10.222, 17.489], [7.742, 1.294, 23.244], [1.193, 10.039, 22.869], [-0.245, 8.46, 17.597], [8.844, 1.229, 19.685], [1.079, 8.404, 19.213], [9.107, 1.291, 21.768], [5.299, 1.291, 23.297], [6.443, 6.542, 22.871], [7.392, 3.134, 19.137], [2.492, 8.291, 23.242], [2.073, 6.545, 19.168], [2.491, 1.292, 23.237], [6.25, 8.235, 19.408], [7.738, 4.792, 23.24], [3.857, 4.792, 21.769], [7.396, 5.287, 15.291], [7.742, 8.291, 23.244], [7.691, 10.042, 21.287], [-0.424, 4.652, 17.858], [4.971, 3.041, 21.484], [2.442, 6.541, 21.285], [5.3, 8.294, 23.295], [4.82, 1.505, 15.854], [-0.282, 10.04, 21.482], [6.056, 3.168, 17.492], [3.859, 1.291, 21.766], [6.445, 10.041, 22.873], [4.971, 6.543, 21.481], [0.62, 8.139, 15.615], [3.344, 8.336, 14.912], [9.861, 6.302, 14.53], [2.168, 2.394, 12.3], [6.31, 1.808, 11.742], [1.923, 6.054, 14.582], [6.161, 3.266, 15.11], [9.939, 9.283, 12.092], [4.695, 9.996, 10.496], [2.119, 3.842, 15.806], [3.463, 3.148, 17.655], [4.549, 3.427, 13.101], [2.179, 2.146, 14.557], [8.404, 5.913, 17.603], [3.431, 0.167, 14.744], [9.255, 10.303, 14.677], [6.124, 6.842, 17.173], [3.848, 5.713, 13.294]]}, "notes_on_the_results": {"known_limit": "Where our DFT code holds a lanthanide's 4f shell in the core, it uses pslibrary's PAW files with an added f projector. That projector was set by agreement with VASP, so a repeat in VASP isn't wholly independent. "}, "run_times": ["melt and quench of 2 cells with the learned potential PET-MAD, 64 runs (162 atoms): 2,104 to 6,999 s each on 4 vCPUs (AMD EPYC, Intel Xeon).", "r²SCAN relaxation in our DFT code, 127 runs (162 atoms): 196 to 1,359 s each on 16 vCPUs (AMD EPYC, Intel Xeon).", "HSE06 single point in our DFT code, 4 runs (162 atoms): 490 to 1,117 s each on 16 vCPUs (AMD EPYC, Intel Xeon)."]}